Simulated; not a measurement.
{"formula": "ScNiB3", "space_group": "Cmcm", "property": "optical response and colour of a metal", "method": {"name": "r²SCAN", "program": "dft", "known_error": "In our tests on 21 metals, its reflectance near 633 nm missed the measured one by 4 percentage points in the median, but by 19 to 28 in copper, TiN and AuAl₂, and in an earlier test by 38 in VN."}, "notes": ["The spectrum is that of independent particles, without local fields or spin–orbit coupling. The free electrons' damping isn't calculated, but taken as 0.1 eV. The transitions between bands are smeared by 0.1 eV, and their lifetimes, which would smooth peaks and dips, are left out.", "A reflectance is a flat surface's at normal incidence, and the colour is that of its mirror reflection in daylight. They and ε are means over polarisations. The film is free-standing and has that mean ε, and the sunlight is AM1.5G. The sphere is far smaller than the wavelength, and a value for a range is a mean over photon energy.", "The lowest plasmon is taken as the first energy at which ε₁ rises through zero with an ε₂ under 2, or under 5 if that zero is sharp. The strongest peak of energy loss can lie far higher. Over 8 eV ε₁ often grazes zero, so the plasmon can be many eV wide, and another zero could have counted. Its energy hasn't been tested against measurement."], "structure": {"cell": {"a": 3.342, "b": 17.788, "c": 3.077}, "sites": [["Sc", "4c", 0, 0.0765, 0.25], ["Ni", "4c", 0, 0.7908, 0.25], ["B", "4c", 0, 0.3714, 0.25], ["B", "4c", 0, 0.4747, 0.25], ["B", "4c", 0, 0.678, 0.25]], "relaxed_in": "r²SCAN", "starting_structure": "a calculated one from the Alexandria database"}, "values": {"unscreened_plasma_energy_of_free_electrons_eV": 2.95, "least_unscreened_plasma_energy_over_polarisations_eV": 2.51, "polarisation_of_plasmon_and_onset": "along c", "lowest_plasmon_eV": 21.57, "interband_onset_eV": null, "reflectance_percent": {"450 nm": 46, "550 nm": 53, "633 nm": 53, "650 nm": 54}, "permittivity_at_633_nm": {"ε1": 1.3, "ε2": 21}, "interband_ε2": {"0.5 eV": 29, "0.75 eV": 38, "1 eV": 27, "1.25 eV": 26, "1.5 eV": 32, "2 eV": 20, "3 eV": 14, "5 eV": 7.7}, "colour_CIELAB": {"L*": 77, "a*": 0, "b*": 6, "C*": 6}, "sunlight_absorbed_by_an_opaque_piece_percent": 46, "daylight_through_a_10_nm_film_percent": 25, "width_of_hyperbolic_range_eV": 0.0, "absorption_of_a_small_sphere_in_water_um2_per_um3": {"400 to 700 nm": 15, "700 to 1350 nm": 4.3}, "mean_interband_ε2_from_800_to_2500_nm": 30}, "ground_state": {"method": "r²SCAN", "program": "dft", "energy_above_hull_meV_per_atom": 64, "magnetic_order": "none"}, "notes_on_the_results": {"notes": ["The free electrons' plasma energy is 2.95 eV (2.9 along a, 2.5 along b and 3.4 along c). The plasmon is given for light polarised along c, where the crystal conducts best. That polarisation's ε₁ first rises through zero at 0.69 eV, but with an ε₂ of 29 that is too damped to count as a plasmon. The lowest zero that is sharp, or has little loss, is the plasmon at 21.57 eV.", "Up to 8 eV, the mean ε₂ of the transitions between bands has local peaks of 39 at 0.7 eV and 32 at 1.5 eV. For light polarised along c, the ε₂ of the transitions between bands is already over 1 at 0.3 eV, the lowest energy that is looked at, so no onset is given. A clear window, in which it stays under 1 just above the plasmon, is looked for only where the plasmon lies under 5 eV.", "At 633 nm, by axis, ε is 3.2 + 21i along a, −0.75 + 23i along b and 1.4 + 17i along c. Depending on the polarisation, it reflects 53% along a, 57% along b and 50% along c, a contrast of 7 points.", "The absorption of a small sphere of it in water has no strong, clear peak between 0.5 and 5 eV, but rises to 53 μm² per μm³ by 5 eV. The sphere's plasmon needs ε₁ near −3.5 and a small ε₂.", "From 1.74 eV to 2.66 eV, ε₁ is negative for one polarisation and positive for another, and that is the widest of several such stretches. But to count as hyperbolic it has to be larger in size than ε₂ in both, and no such range is 0.05 eV wide. Within that stretch it comes nearest at 2.16 eV, where ε is 1.3 + 24i along a, −4.1 + 20i along b and 3.3 + 16i along c."]}, "run_times": {"this_property": ["r²SCAN single point with independent-particle optics (10 atoms, 630 k-points, 315-point k-mesh for the optics, 92 bands, k·p interpolation between the k-points): 76 s on 4 vCPUs (AMD EPYC)."]}}